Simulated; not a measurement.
{"formula": "Li4TaN3", "space_group": "Ibca", "property": "band gap", "method": {"name": "HSE06, without phonons or spin–orbit coupling, but for the values that name the coupling", "program": "dft", "known_error": "In our tests on 150 semiconductors to which it gave 1 to 4 eV, HSE06 missed the measured gap by 0.3 eV on average, and was up to about 1 eV too narrow in ionic ones."}, "notes": ["HSE06's band edges were sought on its k-mesh, at points where the ground state's bands lie at or near their edges, and where its own levels pointed to a narrower gap. So a place that symmetry doesn't fix is usually taken from those bands, and is only rough.", "The change that spin–orbit coupling makes to the gap is from HSE06 made self-consistent with it.", "Coordinates of k are in the reciprocal axes of the conventional cell."], "structure": {"cell": {"a": 4.886, "b": 9.678, "c": 14.094}, "sites": [["Li", "8c", 0.093, 0, 0.25], ["Li", "8e", 0, 0.25, 0.2257], ["Li", "16f", 0.0239, 0.0354, 0.0854], ["Ta", "8e", 0, 0.25, 0.419], ["N", "8d", 0.25, 0.3659, 0], ["N", "16f", 0.1819, 0.1246, 0.8364]], "relaxed_in": "r²SCAN", "starting_structure": "a measured one from the Crystallography Open Database"}, "values": {"band_gap_eV": 3.82, "gap_type": "indirect", "valence_top_at": "near k = (0.33, 0, 0)", "conduction_bottom_at": "Γ", "least_direct_gap_eV": 4.0, "least_direct_gap_at": "near k = (0, 0, 0.17)", "band_gap_with_spin_orbit_eV": 3.82, "least_direct_gap_with_spin_orbit_eV": 3.98}, "ground_state": {"method": "r²SCAN", "program": "dft", "energy_above_hull_meV_per_atom": 0, "band_gap_eV": 3.12, "band_gap_with_spin_orbit_eV": 3.12, "magnetic_order": "none"}, "run_times": {"this_property": ["HSE06 single point with band energies, 2 runs (32 atoms, bands at 2 k-points): 22 s (16 k-points) and 33 s (24 k-points) on 16 vCPUs (AMD EPYC).", "HSE06+SOC single point with band energies (32 atoms, 16 k-points, bands at 2 k-points): 1.9 min on 32 vCPUs (AMD EPYC).", "Together these used 77 vCPU-minutes."]}}